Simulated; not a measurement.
{"series": "The ions of WO2Brₙ, in the gas", "what_changes": "the number of Br ligands, n", "about": "These values are gathered from the members' own records, and the series may have further members that aren't given here. A pair of members is compared in the methods that have both. The methods disagree on it if two put it in opposite orders, each by more than any stated margin, and it's otherwise too close to tell if one is within that margin. Signs are counted likewise. A percentage is null where the mean size is within the margin. Agreement between methods doesn't show that they're right.", "quantities": [{"quantity": "the vertical ionisation energy, in eV", "methods_and_checks": ["Single points in PySCF, in a triple-zeta basis with diffuse functions (quadruple zeta for CCSD(T)), on ωB97X-D3(BJ) structures, with a shared spin–orbit shift and, unless the value is vertical, zero-point energy. A member may never have been made. The check that follows covers only the members that are marked as within it. On 24 measured vertical ionisation energies of transition metals' compounds (d⁰ and d¹⁰ halides and oxides, metallocenes and two carbonyls), ωB97M-V is off by a mean of 0.22 eV (2.3%), which passes the limit of 5% that was set beforehand, as do its trends."], "members": [{"member": "WO2", "note": "In ωB97M-V, WO2 is a mixture of spins (⟨S²⟩ is 0.44, against 0.00 for a pure singlet), and no energy is corrected for that.", "ωB97M-V": 8.89, "PBE0-D3(BJ)": 8.78, "r²SCAN-D4": 8.73, "B2GP-PLYP-D3(BJ)": 8.66, "CCSD(T)": 8.68}, {"member": "WO2Br", "ωB97M-V": 9.96, "PBE0-D3(BJ)": 9.91, "r²SCAN-D4": 9.85, "B2GP-PLYP-D3(BJ)": 9.62, "CCSD(T)": 9.75}, {"member": "WO2Br2", "note": "In the reference determinant of B2GP-PLYP-D3(BJ), WO2Br2⁺ at the neutral's structure is a mixture of spins (⟨S²⟩ is 0.92, against 0.75 for a pure doublet), which makes B2GP-PLYP-D3(BJ) less sure.", "ωB97M-V": 11.46, "PBE0-D3(BJ)": 11.14, "r²SCAN-D4": 10.89, "B2GP-PLYP-D3(BJ)": 11.78, "CCSD(T)": 11.52}], "agreement": {"margin": 0.05, "all methods": {"on_each_member's_sign": {"agree": 3, "disagree": 0}, "on_each_pair's_order": {"agree": 3, "disagree": 0}}, "PBE0-D3(BJ) against ωB97M-V": {"on_each_member's_sign": {"agree": 3, "disagree": 0}, "on_each_pair's_order": {"agree": 3, "disagree": 0}, "mean_difference": -0.16, "mean_absolute_difference_as_percent_of_the_mean_size": 1.6, "mean_absolute_difference_in_changes_between_members_as_percent_of_their_mean_size": 10.5}, "r²SCAN-D4 against ωB97M-V": {"on_each_member's_sign": {"agree": 3, "disagree": 0}, "on_each_pair's_order": {"agree": 3, "disagree": 0}, "mean_difference": -0.28, "mean_absolute_difference_as_percent_of_the_mean_size": 2.8, "mean_absolute_difference_in_changes_between_members_as_percent_of_their_mean_size": 17.9}, "B2GP-PLYP-D3(BJ) against ωB97M-V": {"on_each_member's_sign": {"agree": 3, "disagree": 0}, "on_each_pair's_order": {"agree": 3, "disagree": 0}, "mean_difference": -0.0833, "mean_absolute_difference_as_percent_of_the_mean_size": 2.9, "mean_absolute_difference_in_changes_between_members_as_percent_of_their_mean_size": 25.7}, "CCSD(T) against ωB97M-V": {"on_each_member's_sign": {"agree": 3, "disagree": 0}, "on_each_pair's_order": {"agree": 3, "disagree": 0}, "mean_difference": -0.12, "mean_absolute_difference_as_percent_of_the_mean_size": 1.6, "mean_absolute_difference_in_changes_between_members_as_percent_of_their_mean_size": 10.5}}}, {"quantity": "the adiabatic ionisation energy, in eV", "methods_and_checks": ["Single points in PySCF, in a triple-zeta basis with diffuse functions (quadruple zeta for CCSD(T)), on ωB97X-D3(BJ) structures, with a shared spin–orbit shift and, unless the value is vertical, zero-point energy. A member may never have been made. Each ion has the lowest form that any start reached. Other isomers weren't searched for, and may lie lower. The check that follows covers only the members that are marked as within it. On 23 measured adiabatic ionisation energies of transition metals' compounds (small oxides, carbonyls, Cp compounds and three monofluorides), ωB97M-V is off by a mean of 0.22 eV (2.9%), which passes the limit of 5% that was set beforehand, as do its trends."], "members": [{"member": "WO2", "note": "In ωB97M-V, WO2 is a mixture of spins (⟨S²⟩ is 0.44, against 0.00 for a pure singlet), and no energy is corrected for that.", "ωB97M-V": 8.83, "PBE0-D3(BJ)": 8.71, "r²SCAN-D4": 8.69, "B2GP-PLYP-D3(BJ)": 8.59, "CCSD(T)": 8.68}, {"member": "WO2Br", "ωB97M-V": 9.45, "PBE0-D3(BJ)": 9.32, "r²SCAN-D4": 9.27, "B2GP-PLYP-D3(BJ)": 9.1, "CCSD(T)": 9.28}, {"member": "WO2Br2", "ωB97M-V": 11.29, "PBE0-D3(BJ)": 11.07, "r²SCAN-D4": 10.97, "B2GP-PLYP-D3(BJ)": 11.45, "CCSD(T)": 11.37}], "agreement": {"margin": 0.05, "all methods": {"on_each_member's_sign": {"agree": 3, "disagree": 0}, "on_each_pair's_order": {"agree": 3, "disagree": 0}}, "PBE0-D3(BJ) against ωB97M-V": {"on_each_member's_sign": {"agree": 3, "disagree": 0}, "on_each_pair's_order": {"agree": 3, "disagree": 0}, "mean_difference": -0.157, "mean_absolute_difference_as_percent_of_the_mean_size": 1.6, "mean_absolute_difference_in_changes_between_members_as_percent_of_their_mean_size": 4.1}, "r²SCAN-D4 against ωB97M-V": {"on_each_member's_sign": {"agree": 3, "disagree": 0}, "on_each_pair's_order": {"agree": 3, "disagree": 0}, "mean_difference": -0.213, "mean_absolute_difference_as_percent_of_the_mean_size": 2.2, "mean_absolute_difference_in_changes_between_members_as_percent_of_their_mean_size": 7.3}, "B2GP-PLYP-D3(BJ) against ωB97M-V": {"on_each_member's_sign": {"agree": 3, "disagree": 0}, "on_each_pair's_order": {"agree": 3, "disagree": 0}, "mean_difference": -0.143, "mean_absolute_difference_as_percent_of_the_mean_size": 2.5, "mean_absolute_difference_in_changes_between_members_as_percent_of_their_mean_size": 20.7}, "CCSD(T) against ωB97M-V": {"on_each_member's_sign": {"agree": 3, "disagree": 0}, "on_each_pair's_order": {"agree": 3, "disagree": 0}, "mean_difference": -0.08, "mean_absolute_difference_as_percent_of_the_mean_size": 1.4, "mean_absolute_difference_in_changes_between_members_as_percent_of_their_mean_size": 10.2}}}, {"quantity": "the adiabatic electron affinity, in eV", "methods_and_checks": ["Single points in PySCF, in a triple-zeta basis with diffuse functions (quadruple zeta for CCSD(T)), on ωB97X-D3(BJ) structures, with a shared spin–orbit shift and, unless the value is vertical, zero-point energy. A member may never have been made. Each ion has the lowest form that any start reached. Other isomers weren't searched for, and may lie lower. The check that follows covers only the members that are marked as within it. On 36 measured adiabatic electron affinities of transition metals' compounds (mostly oxides and carbonyls, with only two halides), ωB97M-V is off by a mean of 0.20 eV (9.8%), which passes the limit of 12% that was set beforehand, as do its trends."], "members": [{"member": "WO2", "note": "It's within the check. In ωB97M-V, WO2 is a mixture of spins (⟨S²⟩ is 0.44, against 0.00 for a pure singlet), and no energy is corrected for that. In the reference determinant of CCSD(T), WO2⁻ is a mixture of spins (⟨S²⟩ is 1.09, against 0.75 for a pure doublet), which makes CCSD(T) and B2GP-PLYP-D3(BJ) less sure.", "ωB97M-V": 2.18, "PBE0-D3(BJ)": 2.09, "r²SCAN-D4": 2.1, "B2GP-PLYP-D3(BJ)": 1.96, "CCSD(T)": 2.07}, {"member": "WO2Br", "ωB97M-V": 2.63, "PBE0-D3(BJ)": 2.44, "r²SCAN-D4": 2.35, "B2GP-PLYP-D3(BJ)": 2.51, "CCSD(T)": 2.62}, {"member": "WO2Br2", "ωB97M-V": 2.44, "PBE0-D3(BJ)": 2.25, "r²SCAN-D4": 2.11, "B2GP-PLYP-D3(BJ)": 2.08, "CCSD(T)": 2.26}], "agreement": {"margin": 0.05, "all methods": {"on_each_member's_sign": {"agree": 3, "disagree": 0}, "on_each_pair's_order": {"agree": 2, "disagree": 0, "too_close_to_tell": 1}}, "PBE0-D3(BJ) against ωB97M-V": {"on_each_member's_sign": {"agree": 3, "disagree": 0}, "on_each_pair's_order": {"agree": 3, "disagree": 0}, "mean_difference": -0.157, "mean_absolute_difference_as_percent_of_the_mean_size": 6.5, "mean_absolute_difference_in_changes_between_members_as_percent_of_their_mean_size": 22.2}, "r²SCAN-D4 against ωB97M-V": {"on_each_member's_sign": {"agree": 3, "disagree": 0}, "on_each_pair's_order": {"agree": 2, "disagree": 0, "too_close_to_tell": 1}, "mean_difference": -0.23, "mean_absolute_difference_as_percent_of_the_mean_size": 9.5, "mean_absolute_difference_in_changes_between_members_as_percent_of_their_mean_size": 55.6}, "B2GP-PLYP-D3(BJ) against ωB97M-V": {"on_each_member's_sign": {"agree": 3, "disagree": 0}, "on_each_pair's_order": {"agree": 3, "disagree": 0}, "mean_difference": -0.233, "mean_absolute_difference_as_percent_of_the_mean_size": 9.7, "mean_absolute_difference_in_changes_between_members_as_percent_of_their_mean_size": 53.3}, "CCSD(T) against ωB97M-V": {"on_each_member's_sign": {"agree": 3, "disagree": 0}, "on_each_pair's_order": {"agree": 3, "disagree": 0}, "mean_difference": -0.1, "mean_absolute_difference_as_percent_of_the_mean_size": 4.1, "mean_absolute_difference_in_changes_between_members_as_percent_of_their_mean_size": 37.8}}}, {"quantity": "the peak of the total cross section for ionisation by electrons, in Å²", "methods_and_checks": ["The binary-encounter-Bethe (BEB) model, on PySCF's Hartree–Fock orbitals with its threshold moved to DFT's ionisation energy, or on G₀W₀'s levels from ωB97X-D3(BJ). Both have core potentials beyond Ne. On 1 measured peak cross section of a transition metal's compound, BEB on Hartree–Fock's levels is off by 0.30 Å² (2.0%), but that is too few to judge."], "members": [{"member": "WO2", "note": "In ωB97M-V, WO2 is a mixture of spins (⟨S²⟩ is 0.44, against 0.00 for a pure singlet), and no energy is corrected for that.", "BEB on Hartree–Fock's levels": 7.25, "BEB on G₀W₀'s levels": 8.22}, {"member": "WO2Br", "BEB on Hartree–Fock's levels": 9.77, "BEB on G₀W₀'s levels": 11.3}, {"member": "WO2Br2", "BEB on Hartree–Fock's levels": 12.9, "BEB on G₀W₀'s levels": 14.8}], "agreement": {"BEB on G₀W₀'s levels against BEB on Hartree–Fock's levels": {"on_each_member's_sign": {"agree": 3, "disagree": 0}, "on_each_pair's_order": {"agree": 3, "disagree": 0}, "mean_difference": 1.47, "mean_absolute_difference_as_percent_of_the_mean_size": 14.7, "mean_absolute_difference_in_changes_between_members_as_percent_of_their_mean_size": 16.5}}}, {"quantity": "the mean static electronic polarisability, in Å³", "methods_and_checks": ["ωB97M-V without its VV10 term, in PySCF, with all electrons in x2c-TZVPPall and diffuse functions. The polarisability is the electronic part alone, from the dipole in small static fields. The check that follows covers only the members that are marked as within it. On 16 measured polarisabilities (of hydrides, halides, three metallocenes and OsO4), ωB97M-V is off by a mean of 0.31 Å³ (3.6%), which passes the limit of 6% that was set beforehand, as do its trends."], "members": [{"member": "WO2", "note": "In ωB97M-V, WO2 is a mixture of spins (⟨S²⟩ is 0.44, against 0.00 for a pure singlet), and no energy is corrected for that.", "ωB97M-V": 8.46}, {"member": "WO2Br", "ωB97M-V": 9.62}, {"member": "WO2Br2", "ωB97M-V": 12.7}]}]}